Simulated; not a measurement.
{"formula": "SrAu6Al3", "space_group": "P1", "property": "relaxed structure and formation energy", "method": {"name": "r²SCAN", "program": "our DFT code", "known_error": "On alloys and other crystals with few anions or none in our tests, it missed measured formation enthalpies by 0.05 eV per atom and volumes by 1.5% on average. Its competing phases and elements may have used any of our builds. Put on one zero, their energies agreed within 0.13 meV per atom in nine of ten, but about one magnetic run in fifty ended in another state."}, "notes": ["A learned potential took the relaxation's first steps, and DFT finished it. No distortion of lower symmetry was looked for, except any that an order of spins or orbitals brings, so the crystal may be unstable against one.", "The values with spin–orbit coupling rest on a further run, with no atom moved. All the others leave it out. In our tests on six compounds, our DFT code and VASP differed by 0.01 eV per atom on average in the coupling's effect on the formation energy.", "The hull is built from a list of measured and predicted phases of these elements, in the same method. Most of those were relaxed by a learned potential and then loosely by DFT, which in a few left the potential's cell as it was.", "In our tests the cohesive energies of 22 transition metals missed by 0.4 eV per atom on average, and a compound carries its elements' errors in proportion.", "The states at the Fermi level are averaged over about 0.1 eV.", "A label such as Au1 counts that element's sites, in the structure's order.", "The formation energy is relative to fcc Sr (ferromagnetic in r²SCAN, unlike the real metal; the moments lower that metal by about 8 meV per Sr atom), fcc Au and fcc Al.", "Our list of phases has no other structure of this formula, so none was compared."], "values": {"formation_energy_eV_per_atom": -0.459, "energy_above_hull_meV_per_atom": 74, "cohesive_energy_eV_per_atom": 3.77, "band_gap_eV": 0.0, "states_at_fermi_level_per_eV_per_atom": 0.3, "unenhanced_sommerfeld_coefficient_mJ_per_K2_per_mol_of_atoms": 0.7, "density_g_per_cm3": 11.08, "volume_Å3_per_atom": 20.23, "magnetic_order": "none", "formation_energy_with_spin_orbit_eV_per_atom": -0.473, "band_gap_with_spin_orbit_eV": 0.0, "states_at_fermi_level_with_spin_orbit_per_eV_per_atom": 0.3, "dimensions_of_bonding": 3, "is_polar": true, "nearest_neighbours_Å": {"Au–Al": 2.52, "Sr–Au": 3.06}, "neighbours": {"Sr": "11 Au at 3.06 to 3.78 Å and 4 Al at 3.46 to 3.68 Å", "Au1 and Au3": "3 Al at 2.53 to 2.69 Å, 4 Au at 2.77 to 3.11 Å and 2 Sr at 3.41 to 3.78 Å [more Au from 3.34 Å]", "Au2": "3 Al (1 at 2.55, 1 at 2.56 and 1 at 2.59 Å), 4 Au at 2.83 to 3.11 Å and 1 Sr at 3.21 Å", "Au4": "3 Al (1 at 2.56, 1 at 2.72 and 1 at 2.74 Å), 5 Au at 2.79 to 3.11 Å and 1 Sr at 3.68 Å [1 more Al at 3.43 Å]", "Au5": "3 Al (1 at 2.52, 1 at 2.59 and 1 at 2.63 Å), 4 Au at 2.77 to 2.98 Å and 2 Sr at 3.22 and 3.29 Å", "Au6": "3 Al (1 at 2.58, 1 at 2.70 and 1 at 2.71 Å), 3 Au (1 at 2.79, 1 at 2.86 and 1 at 2.98 Å) and 2 Sr at 3.06 and 3.13 Å", "Al1": "6 Au at 2.55 to 2.70 Å, 1 Al at 2.95 Å and 2 Sr at 3.46 and 3.51 Å", "Al2": "6 Au at 2.52 to 2.74 Å and 1 Al at 2.95 Å", "Al3": "6 Au at 2.53 to 2.72 Å, 1 Al at 3.53 Å and 1 Sr at 3.68 Å"}, "lowest_mixture_of_other_formulas": [{"formula": "Au7Al4", "space_group": "P2_1/m", "share_of_atoms": 0.412, "formation_energy_eV_per_atom": -0.349, "structure_is_from": "our own calculations"}, {"formula": "Sr2Au6Al3", "space_group": "R-3c", "share_of_atoms": 0.412, "formation_energy_eV_per_atom": -0.702, "structure_is_by_analogy": true}, {"formula": "Sr2Au9Al3", "space_group": "C2/c", "share_of_atoms": 0.175, "formation_energy_eV_per_atom": -0.571, "structure_is_from": "Alexandria"}], "energy_above_that_mixture_meV_per_atom": 74}, "structure": {"cell": {"a": 6.078, "b": 6.161, "c": 6.179, "alpha": 70.83, "beta": 74.22, "gamma": 70.31}, "sites": [["Sr", "1a", 0, 0, 0], ["Au", "1a", 0.467, 0.2589, 0.8136], ["Au", "1a", 0.4762, 0.9765, 0.2821], ["Au", "1a", 0.522, 0.5679, 0.0687], ["Au", "1a", 0.7819, 0.5231, 0.4574], ["Au", "1a", 0.9801, 0.5579, 0.8244], ["Au", "1a", 0.9868, 0.0359, 0.4969], ["Al", "1a", 0.1744, 0.3841, 0.1918], ["Al", "1a", 0.3056, 0.6102, 0.4741], ["Al", "1a", 0.6108, 0.8867, 0.6687]], "relaxed_in": "r²SCAN", "before_relaxation": {"source": "a calculated one from the Alexandria database", "space_group": "P1", "cell": {"a": 6.167, "b": 6.2, "c": 6.227, "alpha": 70.67, "beta": 74.27, "gamma": 70.25}, "sites": [["Sr", "1a", 0, 0, 0], ["Au", "1a", 0.4657, 0.2625, 0.8137], ["Au", "1a", 0.4759, 0.9794, 0.2846], ["Au", "1a", 0.5188, 0.5703, 0.0722], ["Au", "1a", 0.7813, 0.5249, 0.4595], ["Au", "1a", 0.9779, 0.5575, 0.8301], ["Au", "1a", 0.9833, 0.0363, 0.4961], ["Al", "1a", 0.1726, 0.3852, 0.1972], ["Al", "1a", 0.3013, 0.6133, 0.4766], ["Al", "1a", 0.6091, 0.8866, 0.6722]]}}, "notes_on_the_results": {"notes": ["No lower state came from starting with parallel spins."]}, "run_times": {"relaxation_and_ground_state": ["The learned potential PET-MAD, first guess at the structure, which DFT may not use (10 atoms): 13 s on 4 vCPUs (Intel Xeon).", "Our DFT code, r²SCAN single point (10 atoms, 48 k-points, spin-polarised): 28 s on 4 vCPUs (Intel Xeon).", "Our DFT code, r²SCAN single point, 4 runs (10 atoms): from 11 s (175 k-points, light settings) to 28 s (441 k-points) on 16 vCPUs (AMD EPYC), summing to 74 s.", "Our DFT code, r²SCAN relaxation, 2 runs (10 atoms): 34 s (210 k-points, 7 steps) and 2.5 min (441 k-points, 5 steps) on 16 vCPUs.", "Our DFT code, r²SCAN single point with band energies (10 atoms, 252 k-points, bands at 574 k-points): 62 s on 16 vCPUs (Intel Xeon).", "Our DFT code, r²SCAN single point with density of states (10 atoms, 96 k-points, 768-point k-mesh for the density of states): 20 s on 16 vCPUs (AMD EPYC).", "Our DFT code, r²SCAN+SOC single point with density of states (10 atoms, 96 k-points, 768-point k-mesh for the density of states): 86 s on 16 vCPUs (AMD EPYC).", "Together these used 1.9 vCPU-hours."]}}